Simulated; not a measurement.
{"formula": "MnPdS4", "space_group": "Imma", "property": "altermagnetism and spin splitting", "method": {"name": "r²SCAN", "program": "dft", "known_error": "Its classing of a given order agreed with a second analysis for all 137 antiferromagnets in our tests, so it is as sure as the calculated order and structure."}, "notes": ["The remaining notes are on the crystal's structure and ground state.", "r²SCAN can choose the wrong magnetic order, or give one to a crystal that really has none."], "caution": "The crystal's structure or ground state is in some doubt; see the notes after the results.", "structure": {"cell": {"a": 6.765, "b": 7.076, "c": 9.72}, "sites": [["Mn", "4c", 0.25, 0.25, 0.25], ["Pd", "4a", 0, 0, 0], ["S", "8h", 0, 0.0206, 0.2462], ["S", "8i", 0.2374, 0.25, 0.0093]], "relaxed_in": "r²SCAN", "starting_structure": "a calculated one from the Alexandria database"}, "values": {"is_altermagnet": false, "largest_spin_moment_within_a_sphere_μB": 2.98, "best_other_order_less_best_altermagnet_meV_per_magnetic_atom": -52}, "ground_state": {"method": "r²SCAN", "program": "dft", "energy_above_hull_meV_per_atom": 65, "magnetic_order": "antiferromagnetic"}, "notes_on_the_results": {"notes": ["In the calculated order, spins are parallel out to 3.38 Å, and opposed in all of the Mn–Mn pairs at 6.01 Å and in none at 6.76 Å. The real crystal's pattern can be another.", "It isn't an altermagnet, since a translation takes one spin's atoms to the other's, which makes the two spins' bands the same at every k-point. Of the orders that were searched, the best altermagnet lies 52 meV per Mn higher. That compares the best order of each sort on the structure and k-points of the search's rougher runs, and so leaves out what each gains by relaxing.", "The remaining notes are on the crystal's structure and ground state.", "Calculated moments can open a gap as narrow as this crystal's in one that is really a metal, as r²SCAN's do in TaSe₂, though a real gap may also be wider."]}}